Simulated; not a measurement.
{"formula": "Sr4Se3", "space_group": "R-3m", "property": "orbital make-up of the electronic states", "method": {"name": "r²SCAN+rVV10, with Löwdin's projections of the states", "program": "our DFT code", "known_error": "In our tests on 61 crystals, our DFT code and VASP agreed within 0.05 eV on a centre and 1 point on a share nine times in ten, but another choice of orbitals often changes a share by 10 to 60% of itself, and typically moves a centre by 0.1 eV, or by 0.3 for an early metal's d and 0.7 for a metal's p."}, "notes": ["Our DFT code projects the states on free atoms' orbitals, made orthogonal by Löwdin's method, and our own script averages over energy, so counts and shares are approximate.", "A shell's centre is the mean energy of the middle 80% of its filled states, over all its element's atoms, and its marks are the means around their 10% and 90% points. Its count includes its share of the bonds, so a formally empty shell has one too.", "Energies are from the Fermi level, and states are counted down to −17 eV. A shell may have gaps between its marks, so its centre is a mean and needn't be a level. Weight in a distant band can pull a mark far out, and the centre too.", "Densities of states are of both spins, and are converged to about 5%, except beside narrow peaks and in dips. Those at the Fermi level are averaged over about 0.1 eV, so beside a steep edge they take in its tail.", "The rest of the states lies in shells that aren't named, such as most elements' outer s, or in no orbital, as between the atoms. Most metals' empty p shells aren't projected on, so their neighbours' counts and shares take in part of that weight.", "The empty d shell of Sr is projected on for the shares, and not for the counts.", "The d shell of Sr is wide enough to take in part of the neighbours' states, so its weight at the Fermi level can be too high.", "These states are calculated without spin–orbit coupling, which would split Se 4p."], "structure": {"cell": {"a": 4.385, "c": 43.295}, "sites": [["Sr", "6c", 0, 0, 0.1259], ["Sr", "6c", 0, 0, 0.375], ["Se", "3a", 0, 0, 0], ["Se", "6c", 0, 0, 0.2495]], "relaxed_in": "r²SCAN+rVV10", "starting_structure": "a calculated one from the Alexandria database"}, "values": {"filled_shells": {"Se 4p": {"electrons_per_atom": 5.4, "centre_eV": -3.94, "lower_mark_eV": -4.8, "upper_mark_eV": -3.4}}, "states_at_the_fermi_level_per_eV_per_atom": 0.2, "mean_states_per_eV_per_atom_in_ranges_from_the_fermi_level": {"−1.5 to 0 eV": 0.18, "−0.3 to 0 eV": 0.2, "0 to 0.3 eV": 0.2, "0 to 1.5 eV": 0.52}, "shares_at_the_fermi_level_percent": {"Sr 4d": 88, "Se 4p": 1, "the rest": 11}, "states_at_the_fermi_level_per_eV_per_atom_of_its_element": {"Sr 4d": 0.3, "Se 4p": 0.006}}, "ground_state": {"method": "r²SCAN+rVV10", "program": "our DFT code", "energy_above_hull_meV_per_atom": 45, "magnetic_order": "none"}, "notes_on_the_results": {"notes": ["Within 1.5 eV of the Fermi level the density of states, per eV and atom and averaged over about 0.1 eV, is highest (0.90) at +0.80 eV. It stays above half of that from +0.48 to +1.33 eV. Within 1.5 eV of the Fermi level it is lowest (0.16) at −0.95 eV."]}, "run_times": {"this_property": ["Our DFT code, r²SCAN+rVV10 single point with density of states, 2 runs (7 atoms, 9×9×9 k-mesh, 17×17×17 k-mesh for the density of states): 25 to 46 s each on 16 vCPUs.", "Of these, the runs added for the analysis of the shells (methods run: r²SCAN+rVV10) used 12 vCPU-minutes.", "Of these, the runs added for the analysis of the Fermi level (methods run: r²SCAN+rVV10) used 6.7 vCPU-minutes.", "A calculation may also rest on runs that weren't added for it."]}}